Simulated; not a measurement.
{"formula": "BaGa4O7", "space_group": "C2/c", "property": "electric field gradients and quadrupole couplings", "method": {"name": "r²SCAN", "program": "dft", "known_error": "In our tests on 74 crystals, 83 quadrupole couplings of various elements lay typically 10% from the measured ones, and within 25% four times in five, though small ones can be far off."}, "notes": ["The gradients are for atoms at rest. Vzz is the tensor's principal value of largest size. A coupling is the size of eQVzz/h, for the isotope's tabulated quadrupole moment Q (Stone, IAEA, INDC(NDS)-0833, 2021). A site's number counts its element's sites in the structure's order.", "The remaining notes are on the crystal's structure and ground state.", "The gap in r²SCAN is typically 20 to 30% too narrow, by our tests."], "caution": "Some of these results are doubtful; see the notes after them.", "values": {"sites": {"Ba": {"Vzz_1e21_V_per_m2": 10.4, "asymmetry": 0.55, "isotope": "137Ba", "quadrupole_coupling_size_MHz": 59.2, "highest_NQR_line_MHz": 31.1}, "Ga1": {"Vzz_1e21_V_per_m2": -7.19, "asymmetry": 0.16, "Vzz_axis": "at 28° to its shortest bond (to O)", "isotope": "69Ga", "quadrupole_coupling_size_MHz": 29.7, "highest_NQR_line_MHz": 14.9}, "Ga2": {"Vzz_1e21_V_per_m2": 3.82, "asymmetry": 0.92, "Vzz_axis": "at 90° to its shortest bond (to O)", "isotope": "69Ga", "quadrupole_coupling_size_MHz": 15.8, "highest_NQR_line_MHz": 8.95}, "O1": {"Vzz_1e21_V_per_m2": 8.39, "asymmetry": 0.91, "isotope": "17O", "quadrupole_coupling_size_MHz": 5.19, "highest_NQR_line_MHz": 1.39}, "O2": {"Vzz_1e21_V_per_m2": 7.76, "asymmetry": 0.49, "isotope": "17O", "quadrupole_coupling_size_MHz": 4.8, "highest_NQR_line_MHz": 1.38}, "O3": {"Vzz_1e21_V_per_m2": 8.86, "asymmetry": 0.37, "isotope": "17O", "quadrupole_coupling_size_MHz": 5.49, "highest_NQR_line_MHz": 1.6}, "O4": {"Vzz_1e21_V_per_m2": -8.22, "asymmetry": 0.05, "isotope": "17O", "quadrupole_coupling_size_MHz": 5.09, "highest_NQR_line_MHz": 1.53}}}, "structure": {"cell": {"a": 13.663, "b": 9.41, "c": 5.786, "beta": 104.59}, "sites": [["Ba", "4e", 0, 0.1914, 0.25], ["Ga", "8f", 0.1211, 0.4362, 0.7788], ["Ga", "8f", 0.1736, 0.0871, 0.7945], ["O", "4e", 0, 0.4774, 0.25], ["O", "8f", 0.1221, 0.0367, 0.0458], ["O", "8f", 0.1274, 0.2585, 0.6693], ["O", "8f", 0.1861, 0.4401, 0.1078]], "relaxed_in": "r²SCAN", "starting_structure": "a calculated one from the Materials Project"}, "ground_state": {"method": "r²SCAN", "program": "dft", "energy_above_hull_meV_per_atom": 23, "magnetic_order": "none"}, "notes_on_the_results": {"notes": ["By Löwdin's projections, Ga1's p orbital along the axis of Vzz holds 0.43 electrons, and the two across it 0.40 each on average; Ga2's p orbital along the axis of Vzz holds 0.42 electrons, and the two across it 0.42 each on average. These counts move charge from anions to cations, so they compare only between sites with like neighbours, and to about 0.03 electron. In our tests an imbalance of under 0.2 electron followed the gradient poorly.", "Where the asymmetry is near 1, Vzz's sign and axis say little.", "The remaining notes are on the crystal's structure and ground state.", "The crystal lies 23 meV per atom above another structure of this formula, one built by analogy with a form of BaFe₄O₇, in space group P6_3/m."]}, "run_times": {"this_property": ["r²SCAN single point with electric field gradients (24 atoms, 112 k-points): 12 s on 16 vCPUs (AMD EPYC).", "r²SCAN single point (24 atoms, 112 k-points): 17 s on 16 vCPUs (AMD EPYC).", "Together these used 7.7 vCPU-minutes."]}}